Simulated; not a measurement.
{"formula": "In2S3", "space_group": "P6_1", "property": "dielectric response", "method": {"name": "r²SCAN perturbation theory for the field, and r²SCAN+rVV10 finite displacements for the vibrations, at 0 K", "program": "dft", "known_error": "In our tests against measurements, in r²SCAN, electronic permittivities of main-group and closed-shell compounds were typically 4% too high (65 crystals), and static ones under 20 were 4% off (85, mostly measured at room temperature)."}, "notes": ["The indices and the reflectance, at normal incidence, hold well below the gap and above the vibrations, and the polarisability is by Clausius and Mossotti's relation. A single permittivity is a mean over directions, and the single index and the reflectance follow from the mean electronic permittivity. The principal indices are listed lowest first, and the birefringence is their spread.", "Tensors have x along a and y in the plane of a and b, and a Born tensor is that of the atom at its site's listed position, with a row for each direction of the field. An element's sites are numbered in the structure's order.", "The listed frequencies are harmonic, at Γ and transverse, with each degenerate set given once. Stability away from Γ wasn't calculated.", "The static permittivity is for a cell that keeps its shape, so it leaves out any part from a piezoelectric strain.", "The remaining notes are on the crystal's structure and ground state.", "The gap in r²SCAN+rVV10 is typically 20 to 30% too narrow, by our tests."], "structure": {"cell": {"a": 6.93, "c": 18.528}, "sites": [["In", "6a", -0.0058, 0.2975, 0], ["In", "6a", 0.0231, 0.3545, 0.3597], ["S", "6a", 0.0305, 0.3504, 0.4952], ["S", "6a", 0.0408, 0.3607, 0.1455], ["S", "6a", 0.0716, 0.7306, 0.3558]], "relaxed_in": "r²SCAN+rVV10", "starting_structure": "a guess, made by putting other elements into another crystal's structure, and relaxing or resizing it with learned potentials"}, "values": {"static_permittivity": 10.1, "electronic_permittivity": 5.5, "ionic_permittivity": 4.58, "refractive_index": 2.35, "principal_refractive_indices": [2.342, 2.342, 2.354], "birefringence": 0.012, "reflectance_below_the_gap": 0.162, "electronic_polarisability_Å3_per_formula_unit": 18.4, "static_permittivity_tensor": [[8.09, 0, 0], [0, 8.09, 0], [0, 0, 14.0]], "electronic_permittivity_tensor": [[5.48, 0, 0], [0, 5.48, 0], [0, 0, 5.54]], "born_charges_e": [{"site": "In1", "mean": 3.07, "tensor": [[2.79, 0.5, -0.27], [-0.63, 2.73, -0.43], [-0.08, -0.34, 3.69]]}, {"site": "In2", "mean": 2.75, "tensor": [[2.8, -0.59, -0.51], [0.49, 2.69, 0.16], [-0.31, 0.6, 2.75]]}, {"site": "S1", "mean": -1.93, "tensor": [[-1.13, 0.16, 0.35], [-0.05, -2.54, 0.32], [0.43, 0.19, -2.13]]}, {"site": "S2", "mean": -2.0, "tensor": [[-2.1, -0.6, -0.34], [-0.54, -1.54, 0.13], [-0.37, 0.05, -2.35]]}, {"site": "S3", "mean": -1.89, "tensor": [[-2.16, 0.55, -0.25], [0.75, -1.54, -0.07], [-0.18, -0.09, -1.96]]}], "infrared_active_frequencies_cm-1": [31, 37, 47, 58, 66, 82, 84, 100, 120, 127, 145, 164, 176, 203, 233, 240, 263, 269, 275, 276, 284, 294, 302, 312, 332, 337, 345, 347], "permittivity_that_each_adds": [0.0, 0.0, 0.0, 0.04, 0.03, 0.02, 0.17, 0.01, 0.14, 0.2, 1.06, 0.96, 0.0, 0.0, 0.17, 0.06, 0.09, 0.28, 0.05, 0.68, 0.0, 0.01, 0.04, 0.37, 0.04, 0.04, 0.01, 0.08], "other_optical_frequencies_cm-1": [33, 41, 56, 67, 79, 80, 89, 93, 103, 104, 124, 130, 185, 191, 215, 226, 242, 246, 267, 268, 275, 285, 288, 295, 310, 312, 331, 333, 347, 350], "highest_polar_longitudinal_frequency_cm-1": 361}, "measured": ["Measured on In2S3 (I41/amd): electronic permittivity 6.5.", "Measured on In2S3 (β, I41/amd): electronic permittivity 6.5 (300 K, n-type).", "Measured on In2S3 (beta, I41/amd): highest zone-centre phonon 368 cm⁻¹ (300 K, Raman).", "Measured on In2S3 (tetragonal defect spinel, I41/amd): highest zone-centre phonon 367 cm⁻¹ (Raman scattering).", "Measured on In2S3 (γ, P-3m1): refractive index 2.84 (300 K, Sb-doped).", "Measured on In2S3 (γ, P-3m1): refractive index 3.06 (300 K, As-doped).", "Measured on In2S3 (I41/amd): static permittivity 13.5."], "ground_state": {"method": "r²SCAN+rVV10", "program": "dft", "energy_above_hull_meV_per_atom": 42, "magnetic_order": "none"}, "notes_on_the_results": {"notes": ["Of the 4.58 that the ions add to the mean permittivity, 1.06 comes from the vibration at 145 cm⁻¹ (kinetic energy 73% S and 27% In), 0.96 from that at 164 cm⁻¹ (83% S and 17% In) and 0.68 from that at 276 cm⁻¹ (77% S and 23% In). The lowest vibration that adds 0.1 or more is at 84 cm⁻¹ (74% In and 26% S), and adds 0.17. The polar vibrations' mean frequency, weighted by what each adds and taken over inverse squares, is 167 cm⁻¹. That leaves out those under 82 cm⁻¹, which together add only 0.08.", "The lowest optical vibration's kinetic energy is 69% In and 31% S, and the highest one's 92% S.", "The remaining notes are on the crystal's structure and ground state.", "The crystal lies 42 meV per atom above another structure of this formula, a measured one (COD 4000813) in space group I4_1/amd."]}, "run_times": {"this_property": ["r²SCAN+rVV10 finite-difference Γ-point phonons with their ground state (30 atoms, 32 k-points): 8.5 min on 16 vCPUs (Intel Xeon).", "r²SCAN DFPT permittivity and Born charges with their ground state (30 atoms, 32 k-points, further k-points of its own for the field's response): 42 s on 16 vCPUs (AMD EPYC).", "Together these used 2.4 vCPU-hours."]}}